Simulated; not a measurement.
{"formula": "V2MoSe6", "space_group": "C2/m", "property": "altermagnetism and spin splitting", "method": {"name": "r²SCAN+rVV10", "program": "dft", "known_error": "Its classing of a given order agreed with a second analysis for all 137 antiferromagnets in our tests, so it is as sure as the calculated order and structure."}, "notes": ["The remaining notes are on the crystal's structure and ground state.", "r²SCAN+rVV10 can give a metal moments that are too large, or that the real one lacks, and can choose the wrong order."], "caution": "The crystal's structure or ground state is in some doubt; see the notes after the results.", "structure": {"cell": {"a": 16.064, "b": 3.321, "c": 7.506, "beta": 112.16}, "sites": [["V", "4i", 0.3472, 0, 0.6965], ["Mo", "2a", 0, 0, 0], ["Se", "4i", 0.1695, 0, 0.0803], ["Se", "4i", 0.1728, 0, 0.5663], ["Se", "4i", 0.4964, 0, 0.2551]], "relaxed_in": "r²SCAN+rVV10", "starting_structure": "a calculated one from the Alexandria database"}, "values": {"is_altermagnet": false, "largest_spin_moment_within_a_sphere_μB": 0.84}, "ground_state": {"method": "r²SCAN+rVV10", "program": "dft", "energy_above_hull_meV_per_atom": 85, "magnetic_order": "antiferromagnetic"}, "notes_on_the_results": {"notes": ["In the calculated order, spins are parallel out to 3.32 Å, and opposed in all of the V–V pairs at 3.78 Å and in all at 5.29 Å. The real crystal's pattern can be another.", "It isn't an altermagnet, since an inversion takes one spin's atoms to the other's, which makes the two spins' bands the same at every k-point. None of the orders that were searched is one.", "The remaining notes are on the crystal's structure and ground state.", "The ground state's bands, in r²SCAN+rVV10, touch or overlap only slightly, and that functional can close a real gap."]}}